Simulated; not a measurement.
{"formula": "Ni(NO3)2·2H2O", "space_group": "P2_1/c", "property": "phonon spectrum", "method": {"name": "harmonic phonons by finite displacements in r²SCAN+U+rVV10", "program": "The DFT code for the forces and phonopy 4.13 for the interpolation, with our own scripts for the force constants and sums", "known_error": "In our tests of r²SCAN on magnetic insulators, mostly with a U, the highest optical frequency at Γ, without any longitudinal shift, was typically 1% from the measured one and at worst 35% (17 crystals), and the entropy, which lacks the spins' part, up to 22% too low (4)."}, "notes": ["The force constants are from frozen waves at 8 distinct wavevectors, on a superlattice that is at least 11 Å across.", "The LO–TO splitting is from Born charges and ε∞ found by perturbation theory with PBEsol+U, on the crystal as relaxed in PBEsol+U, with a U of 6.2 eV on Ni, so the longitudinal modes and the highest frequency are less sure than the rest.", "The optical frequencies at Γ are without the shift of the longitudinal modes.", "The sums over the modes are given whether or not the crystal survives to each temperature, and leave out anharmonicity, thermal expansion and the spins' part.", "An instability between the calculated wavevectors could be missed, as could a weak one to a uniform strain.", "The Debye temperature is that of a Debye spectrum with the same mean frequency, and can lie far from the usual one, which rests on the sound waves.", "The dispersion's lines are in the reciprocal axes of the conventional cell, and run from Γ up to the wave that doubles the primitive cell. A point with * is interpolated, which is least sure for the lowest branches, and can make a real mode imaginary. At ζ = 0 the longitudinal modes have their shift for that direction.", "Wavevectors q are in the reciprocal axes of the conventional cell.", "The remaining notes are on the crystal's structure and ground state.", "In our tests on oxides of divalent Mn or Ni, the gap in r²SCAN with a U was mostly too narrow, by up to 1.8 eV.", "r²SCAN+U+rVV10 can choose the wrong magnetic order, or give one to a crystal that really has none."], "caution": "Some of these results are doubtful; see the notes after them.", "structure": {"cell": {"a": 5.606, "b": 5.816, "c": 8.325, "beta": 90.64}, "sites": [["Ni", "2a", 0, 0, 0], ["N", "4e", 0.2499, 0.1533, 0.2984], ["H", "4e", 0.2178, 0.6678, 0.1127], ["H", "4e", 0.4114, 0.7154, 0.512], ["O", "4e", 0.0468, 0.1182, 0.235], ["O", "4e", 0.2429, 0.7571, 0.51], ["O", "4e", 0.2593, 0.2284, 0.9272], ["O", "4e", 0.4323, 0.0774, 0.2406]], "relaxed_in": "r²SCAN+U+rVV10 (U = 2.4 eV on Ni)", "starting_structure": "a calculated one from the Materials Project"}, "values": {"has_imaginary_modes": false, "highest_frequency_cm-1": 3692, "optical_frequencies_at_gamma_cm-1": [89, 105, 107, 117, 118, 120, 137, 142, 148, 150, 154, 157, 159, 180, 183, 191, 199, 200, 202, 204, 211, 218, 219, 222, 226, 227, 228, 252, 258, 268, 279, 285, 287, 314, 321, 362, 366, 366, 372, 381, 393, 438, 440, 709, 711, 717, 718, 739, 744, 747, 752, 754, 757, 759, 764, 765, 768, 778, 779, 797, 799, 800, 811, 1069, 1070, 1072, 1073, 1280, 1295, 1320, 1345, 1476, 1477, 1484, 1506, 1602, 1622, 1631, 1660, 3562, 3563, 3565, 3567, 3665, 3665, 3670, 3671], "highest_longitudinal_frequency_at_gamma_cm-1": 3692, "frequencies_at_zone_boundary_cm-1": {"q = (0, 0, 1/2)": [58, 58, 68, 68, 92, 92, 104, 104, 125, 125, 139, 139, 160, 160, 165, 165, 177, 177, 191, 191, 202, 202, 214, 214, 218, 218, 227, 227, 236, 236, 243, 243, 278, 278, 305, 305, 312, 312, 365, 365, 380, 380, 387, 387, 441, 441, 713, 713, 723, 723, 741, 741, 751, 751, 759, 759, 762, 762, 766, 766, 780, 780, 798, 798, 806, 806, 1070, 1070, 1073, 1073, 1308, 1308, 1347, 1347, 1479, 1479, 1494, 1494, 1619, 1619, 1644, 1644, 3563, 3563, 3567, 3567, 3667, 3667, 3672, 3672], "q = (1/2, 0, 0)": [63, 74, 89, 90, 92, 104, 113, 114, 126, 126, 127, 153, 155, 155, 160, 162, 167, 177, 186, 186, 197, 199, 199, 210, 216, 222, 224, 233, 241, 249, 252, 253, 272, 277, 295, 303, 312, 325, 326, 345, 368, 386, 393, 395, 440, 442, 707, 713, 713, 722, 730, 736, 748, 749, 752, 752, 765, 768, 768, 770, 785, 790, 797, 798, 801, 809, 1071, 1071, 1072, 1073, 1299, 1306, 1333, 1338, 1504, 1507, 1517, 1528, 1617, 1623, 1624, 1654, 3562, 3564, 3573, 3596, 3667, 3667, 3669, 3671], "q = (0, 1/2, 0)": [67, 67, 85, 85, 100, 100, 118, 118, 128, 128, 143, 143, 152, 152, 176, 176, 181, 181, 184, 184, 192, 192, 207, 207, 213, 213, 230, 230, 234, 234, 255, 255, 267, 267, 300, 300, 306, 306, 347, 347, 382, 382, 392, 392, 440, 440, 712, 712, 730, 730, 748, 748, 752, 752, 759, 759, 765, 765, 769, 769, 774, 774, 797, 797, 811, 811, 1071, 1071, 1072, 1072, 1288, 1288, 1338, 1338, 1484, 1484, 1495, 1495, 1610, 1610, 1644, 1644, 3563, 3563, 3566, 3566, 3665, 3665, 3671, 3671], "q = (0, 1/2, 1/2)": [70, 70, 78, 78, 101, 101, 123, 123, 129, 129, 140, 140, 148, 148, 179, 179, 181, 181, 190, 190, 197, 197, 202, 202, 217, 217, 223, 223, 241, 241, 251, 251, 271, 271, 286, 286, 315, 315, 342, 342, 389, 389, 390, 390, 440, 440, 717, 717, 725, 725, 748, 748, 752, 752, 761, 761, 762, 762, 768, 768, 770, 770, 797, 797, 807, 807, 1071, 1071, 1072, 1072, 1297, 1297, 1338, 1338, 1482, 1482, 1492, 1492, 1627, 1627, 1630, 1630, 3563, 3563, 3566, 3566, 3666, 3666, 3671, 3671], "q = (1/2, 0, 1/2)": [74, 74, 93, 93, 96, 96, 110, 110, 120, 120, 140, 140, 146, 146, 164, 164, 169, 169, 188, 188, 201, 201, 214, 214, 215, 215, 227, 227, 251, 251, 255, 255, 270, 270, 309, 309, 315, 315, 337, 337, 368, 368, 391, 391, 440, 440, 709, 709, 714, 714, 737, 737, 750, 750, 751, 751, 766, 766, 770, 770, 788, 788, 798, 798, 804, 804, 1071, 1071, 1073, 1073, 1311, 1311, 1332, 1332, 1501, 1501, 1526, 1526, 1617, 1617, 1642, 1642, 3563, 3563, 3582, 3582, 3665, 3665, 3671, 3671], "q = (1/2, 1/2, 1/2)": [92, 92, 98, 98, 109, 109, 122, 122, 129, 129, 131, 131, 151, 151, 164, 164, 171, 171, 185, 185, 201, 201, 205, 205, 218, 218, 225, 225, 246, 246, 248, 248, 269, 269, 296, 296, 324, 324, 333, 333, 371, 371, 388, 388, 443, 443, 703, 703, 724, 724, 746, 746, 750, 750, 760, 760, 762, 762, 769, 769, 787, 787, 798, 798, 800, 800, 1071, 1071, 1072, 1072, 1307, 1307, 1327, 1327, 1510, 1510, 1513, 1513, 1622, 1622, 1628, 1628, 3568, 3568, 3573, 3573, 3667, 3667, 3669, 3669], "q = (1/2, 1/2, 0)": [98, 98, 100, 100, 114, 114, 117, 117, 129, 129, 140, 140, 149, 149, 157, 157, 173, 173, 186, 186, 189, 189, 205, 205, 215, 215, 236, 236, 237, 237, 252, 252, 266, 266, 310, 310, 315, 315, 322, 322, 380, 380, 391, 391, 443, 443, 703, 703, 723, 723, 746, 746, 750, 750, 755, 755, 768, 768, 771, 771, 787, 787, 797, 797, 802, 802, 1071, 1071, 1072, 1072, 1296, 1296, 1334, 1334, 1504, 1504, 1518, 1518, 1611, 1611, 1637, 1637, 3566, 3566, 3575, 3575, 3667, 3667, 3669, 3669]}, "dispersion_cm-1": {"(ζ, 0, 0)": {"ζ = 0": [0, 0, 0, 89, 105, 107, 118, 118, 120, 137, 142, 148, 150, 154, 157, 159, 183, 191, 195, 199, 202, 202, 210, 211, 218, 219, 222, 226, 227, 230, 258, 259, 268, 284, 285, 287, 314, 322, 362, 366, 372, 381, 393, 399, 438, 442, 709, 717, 718, 724, 739, 745, 747, 752, 754, 759, 759, 764, 765, 770, 778, 779, 797, 799, 800, 811, 1069, 1072, 1073, 1073, 1295, 1310, 1320, 1345, 1476, 1484, 1506, 1528, 1622, 1626, 1631, 1660, 3563, 3563, 3565, 3595, 3665, 3670, 3671, 3683], "ζ = 1/4*": [38, 47, 67, 94, 97, 100, 116, 118, 123, 134, 143, 151, 153, 154, 158, 161, 173, 181, 186, 190, 200, 203, 205, 209, 218, 221, 225, 226, 237, 238, 255, 260, 266, 279, 290, 296, 316, 323, 338, 360, 369, 389, 390, 396, 439, 442, 708, 715, 716, 724, 734, 738, 748, 750, 752, 754, 765, 766, 767, 770, 781, 786, 797, 799, 800, 810, 1070, 1072, 1072, 1073, 1297, 1308, 1324, 1346, 1488, 1495, 1511, 1528, 1619, 1625, 1627, 1658, 3563, 3563, 3569, 3595, 3665, 3668, 3671, 3677], "ζ = 1/2": [63, 74, 89, 90, 92, 104, 113, 114, 126, 126, 127, 153, 155, 155, 160, 162, 167, 177, 186, 186, 197, 199, 199, 210, 216, 222, 224, 233, 241, 249, 252, 253, 272, 277, 295, 303, 312, 325, 326, 345, 368, 386, 393, 395, 440, 442, 707, 713, 713, 722, 730, 736, 748, 749, 752, 752, 765, 768, 768, 770, 785, 790, 797, 798, 801, 809, 1071, 1071, 1072, 1073, 1299, 1306, 1333, 1338, 1504, 1507, 1517, 1528, 1617, 1623, 1624, 1654, 3562, 3564, 3573, 3596, 3667, 3667, 3669, 3671]}, "(0, ζ, 0)": {"ζ = 0": [0, 0, 0, 89, 105, 107, 117, 118, 120, 137, 142, 148, 150, 154, 158, 159, 180, 183, 193, 199, 200, 202, 204, 211, 219, 219, 222, 226, 227, 228, 252, 258, 279, 281, 285, 287, 316, 321, 362, 366, 366, 381, 385, 393, 440, 441, 709, 711, 717, 736, 744, 747, 752, 754, 757, 759, 763, 764, 768, 778, 779, 779, 797, 799, 808, 811, 1069, 1070, 1072, 1073, 1280, 1295, 1345, 1345, 1476, 1477, 1494, 1506, 1602, 1622, 1631, 1660, 3563, 3563, 3566, 3567, 3665, 3665, 3671, 3674], "ζ = 1/4*": [35, 46, 58, 91, 99, 111, 113, 123, 123, 135, 138, 147, 147, 155, 161, 170, 180, 183, 186, 195, 195, 199, 209, 210, 215, 217, 220, 229, 231, 237, 242, 262, 272, 275, 290, 293, 311, 316, 352, 356, 377, 384, 384, 396, 440, 440, 706, 718, 723, 732, 745, 747, 752, 753, 757, 760, 763, 764, 768, 773, 776, 779, 797, 799, 809, 811, 1070, 1071, 1072, 1073, 1282, 1293, 1341, 1341, 1478, 1483, 1491, 1503, 1604, 1618, 1634, 1655, 3563, 3563, 3565, 3567, 3665, 3665, 3670, 3673], "ζ = 1/2": [67, 67, 85, 85, 100, 100, 118, 118, 128, 128, 143, 143, 152, 152, 176, 176, 181, 181, 184, 184, 192, 192, 207, 207, 213, 213, 230, 230, 234, 234, 255, 255, 267, 267, 300, 300, 306, 306, 347, 347, 382, 382, 392, 392, 440, 440, 712, 712, 730, 730, 748, 748, 752, 752, 759, 759, 765, 765, 769, 769, 774, 774, 797, 797, 811, 811, 1071, 1071, 1072, 1072, 1288, 1288, 1338, 1338, 1484, 1484, 1495, 1495, 1610, 1610, 1644, 1644, 3563, 3563, 3566, 3566, 3665, 3665, 3671, 3671]}, "(0, 0, ζ)": {"ζ = 0": [0, 0, 0, 89, 105, 107, 117, 118, 120, 137, 142, 148, 153, 154, 157, 159, 181, 183, 191, 199, 201, 202, 205, 211, 218, 219, 222, 226, 227, 230, 252, 258, 268, 285, 287, 297, 314, 333, 362, 366, 372, 381, 393, 398, 438, 444, 709, 717, 718, 729, 739, 747, 749, 752, 754, 759, 764, 764, 765, 769, 778, 779, 798, 799, 800, 811, 1069, 1071, 1072, 1073, 1295, 1320, 1342, 1345, 1476, 1484, 1487, 1506, 1605, 1622, 1631, 1660, 3563, 3563, 3565, 3570, 3665, 3670, 3671, 3676], "ζ = 1/4*": [31, 32, 44, 90, 96, 103, 106, 114, 121, 132, 138, 145, 154, 155, 163, 168, 179, 184, 186, 195, 201, 204, 208, 211, 217, 220, 221, 226, 232, 235, 247, 253, 270, 284, 293, 300, 313, 327, 361, 367, 374, 383, 391, 392, 439, 443, 710, 716, 719, 727, 739, 744, 750, 751, 755, 760, 763, 764, 765, 768, 778, 780, 797, 799, 802, 809, 1070, 1071, 1073, 1073, 1299, 1316, 1345, 1347, 1476, 1484, 1487, 1502, 1609, 1628, 1629, 1656, 3563, 3563, 3566, 3569, 3665, 3669, 3671, 3675], "ζ = 1/2": [58, 58, 68, 68, 92, 92, 104, 104, 125, 125, 139, 139, 160, 160, 165, 165, 177, 177, 191, 191, 202, 202, 214, 214, 218, 218, 227, 227, 236, 236, 243, 243, 278, 278, 305, 305, 312, 312, 365, 365, 380, 380, 387, 387, 441, 441, 713, 713, 723, 723, 741, 741, 751, 751, 759, 759, 762, 762, 766, 766, 780, 780, 798, 798, 806, 806, 1070, 1070, 1073, 1073, 1308, 1308, 1347, 1347, 1479, 1479, 1494, 1494, 1619, 1619, 1644, 1644, 3563, 3563, 3567, 3567, 3667, 3667, 3672, 3672]}}, "density_of_states": {"bin_width_cm-1": 200, "percent_of_modes": [24, 25, 2, 20, 2, 4, 4, 4, 4, 0, 0, 0, 0, 0, 0, 0, 0, 4, 4]}, "mean_frequency_cm-1": 849, "mean_frequency_by_element_cm-1": {"Ni": 215, "N": 941, "H": 1686, "O": 487}, "debye_temperature_of_the_mean_frequency_K": 1629, "widest_gap_cm-1": 1902, "branch_groups": [{"branches": 44, "range_cm-1": [0, 419], "kinetic_energy_percent": {"O": 70, "Ni": 12, "H": 12}}, {"branches": 2, "range_cm-1": [437, 451], "kinetic_energy_percent": {"O": 63, "Ni": 30}}, {"branches": 16, "range_cm-1": [703, 790], "kinetic_energy_percent": {"O": 50, "H": 43}}, {"branches": 4, "range_cm-1": [797, 811], "kinetic_energy_percent": {"N": 61, "O": 26, "H": 13}}, {"branches": 4, "range_cm-1": [1069, 1075], "kinetic_energy_percent": {"O": 97}}, {"branches": 4, "range_cm-1": [1280, 1372], "kinetic_energy_percent": {"N": 71, "O": 27}}, {"branches": 4, "range_cm-1": [1475, 1535], "kinetic_energy_percent": {"N": 61, "O": 30}}, {"branches": 4, "range_cm-1": [1602, 1660], "kinetic_energy_percent": {"H": 84}}, {"branches": 4, "range_cm-1": [3562, 3600], "kinetic_energy_percent": {"H": 95}}, {"branches": 4, "range_cm-1": [3663, 3692], "kinetic_energy_percent": {"H": 94}}], "zero_point_energy_meV_per_atom": 157.9, "vibrational_free_energy_meV_per_atom": {"50 K": 158, "100 K": 157, "200 K": 149, "298 K": 137, "600 K": 72, "1000 K": -59}, "vibrational_entropy_J_per_K_mol_atoms": {"50 K": 1.0, "100 K": 3.9, "200 K": 9.9, "298 K": 14.8, "600 K": 26.2, "1000 K": 36.4}, "isochoric_heat_capacity_J_per_K_mol_atoms": {"50 K": 2.3, "100 K": 6.3, "200 K": 10.9, "298 K": 13.8, "600 K": 18.6, "1000 K": 21.2}, "isochoric_specific_heat_at_298_K_J_per_g_K": 0.944, "mean_on_site_force_constant_N_per_m": {"Ni": 215, "N": 942, "H": 280, "O": 450}, "rms_displacement_along_one_axis_at_298_K_Å": {"Ni": 0.094, "N": 0.103, "H": 0.206, "O": 0.123}, "rms_displacement_along_one_axis_at_0_K_Å": {"Ni": 0.044, "N": 0.054, "H": 0.155, "O": 0.067}, "rms_displacement_by_axis_at_298_K_Å": {"Ni": {"a": 0.093, "b": 0.098, "c": 0.091}, "N": {"a": 0.103, "b": 0.106, "c": 0.098}, "H": {"a": 0.203, "b": 0.192, "c": 0.222}, "O": {"a": 0.111, "b": 0.137, "c": 0.119}}}, "ground_state": {"method": "r²SCAN+U+rVV10", "program": "dft", "energy_above_hull_meV_per_atom": 0, "magnetic_order": "ferromagnetic", "kind_of_order_is_decided_in_this_method": false}, "notes_on_the_results": {"notes": ["The zone's boundary is listed only where a wave doubles the cell. The softest mode there has 61% of its kinetic energy on O, 23% on Ni and 14% on N.", "The displacements are rough, since they rest on long waves that slide layers, chains or molecules past one another.", "The forces are those of its calculated ferromagnetic order at 0 K.", "The remaining notes are on the crystal's structure and ground state.", "The magnetic order is undecided, since the lowest states are too close to rank with confidence.", "The gap depends on the order: in r²SCAN+U+rVV10 and on the same k-points, another state, with opposed spins and no net moment, has a gap that is 0.10 eV wider."]}, "run_times": {"this_property": ["r²SCAN+U+rVV10 single point, 215 runs (spin-polarised): from 11 s (30 atoms, 32 k-points) to 43 s (60 atoms, 16 k-points) on 16 vCPUs (AMD EPYC), summing to 95 min.", "PBEsol+U single point (30 atoms, 36 k-points, spin-polarised): 14 s on 4 vCPUs (Intel Xeon 6975P-C).", "PBEsol+U relaxation, 2 runs (30 atoms, spin-polarised): 30 s (36 k-points, 12 steps) and 80 s (140 k-points, 2 steps) on 4 vCPUs.", "PBEsol+U single point with band energies, 2 runs (30 atoms, 140 k-points, spin-polarised): 28 s (bands at 5 k-points) and 56 s (bands at 96 k-points) on 4 vCPUs (AMD EPYC 9R45).", "PBEsol+U DFPT permittivity and Born charges with their ground state (30 atoms, 36 k-points, further k-points of its own for the field's response, spin-polarised): 2.0 min on 4 vCPUs (Intel Xeon 6975P-C).", "phonopy, phonon spectrum and thermal properties from given force constants (30 atoms): 10 s on 4 vCPUs (AMD EPYC).", "phonopy, phonon density of states from given force constants (30 atoms): 5 s on 4 vCPUs (AMD EPYC).", "phonopy, phonon dispersion from given force constants (30 atoms): 2 s on 4 vCPUs (AMD EPYC).", "Together these used 26 vCPU-hours."]}}